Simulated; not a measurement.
{"formula": "Fr2PoBr6", "space_group": "Fm-3m", "property": "refractive index and optical absorption", "method": {"name": "r²SCAN+rVV10 by independent particles, moved to HSE06's gap, without excitons, local fields, phonons or spin–orbit coupling", "program": "dft", "known_error": "In our tests on 54 crystals with direct gaps over 1.2 eV, it missed the refractive index measured below the gap by 3% on average, while Abbe numbers were about a quarter too high, and absorption near the edge was often only half the measured."}, "notes": ["The onsets share the error of HSE06's gap. We have no test against measurement on compounds of Po or At, and in our tests on 56 of Tl, Pb or Bi, HSE06 without spin–orbit coupling missed the measured gap by 0.5 eV on average, and was usually too wide.", "The remaining notes are on the crystal's structure and ground state.", "Nearly all the compounds of Fr and Po from which the hull is built are copies of like elements' compounds, so a missing competing phase is likelier than usual.", "Without spin–orbit coupling, the gap in r²SCAN+rVV10 of a compound of Pb, Bi or Po can be far wider than the real one, as it is in PbTe and Bi₂Te₃.", "With spin–orbit coupling a gap in r²SCAN+rVV10 is usually too narrow, so it needn't be nearer the real one than the gap without."], "caution": "Some of these results are doubtful; see the notes after them.", "values": {"refractive_index_at_long_wavelengths": 2.11, "electronic_permittivity": 4.47, "refractive_index_at_589_nm": 2.24, "abbe_number": 11, "onset_of_direct_absorption_at_1_per_μm_eV": 3.47, "onset_above_band_gap_eV": 0.27, "onset_of_direct_absorption_at_10_per_μm_eV": 3.6, "direct_absorption_at_589_nm_per_μm": 0, "efficiency_of_an_ideal_solar_cell_0.5_μm_thick_by_direct_absorption_percent": 1.3}, "structure": {"cell": {"a": 11.044}, "sites": [["Fr", "8c", 0.25, 0.25, 0.25], ["Po", "4a", 0, 0, 0], ["Br", "24e", 0.251, 0, 0]], "relaxed_in": "r²SCAN+rVV10", "starting_structure": "a guess, made by putting other elements into another crystal's structure, with its cell estimated from like compounds, by learned potentials and a fit to DFT's volumes"}, "ground_state": {"method": "r²SCAN+rVV10", "program": "dft", "energy_above_hull_meV_per_atom": 0, "magnetic_order": "none"}, "notes_on_the_results": {"notes": ["Every transition is moved up by 0.44 eV, which makes the least direct gap 3.47 eV, as in HSE06. The band gap in HSE06 is 3.21 eV, and without phonons nothing is absorbed between the two.", "The transition across r²SCAN+rVV10's least direct gap, at L, is allowed: its Kane energy 2|p|²/m is 1.78 eV, as a mean over polarisations.", "Up to 10 eV, the mean ε₂, smoothed by 0.1 eV, has peaks of 7.1 at 4.9 eV and 5.0 at 9.0 eV.", "Spin–orbit coupling, which is left out, narrows the least direct gap by 0.78 eV, and may move the onsets by as much. The Abbe number would be lower, with the edge so near to blue light. A solar cell's efficiency could be far from this one."]}, "run_times": {"this_property": ["HSE06 single point with band energies (9 atoms, 3×3×3 k-mesh, bands at 3 k-points): 29 s on 16 vCPUs (Intel Xeon).", "r²SCAN+rVV10 single point with independent-particle optics, 2 runs (9 atoms, 4×4×4 k-mesh): 18 s (1 k-point for the optics, 23 empty bands) and 99 s (58 empty bands, k·p interpolation between the k-points) on 4 vCPUs (Intel Xeon).", "Together these used 16 vCPU-minutes."]}}